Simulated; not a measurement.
{"formula": "SrUP2S8", "space_group": "P4_2/mbc", "property": "lattice thermal conductivity", "of": {"temperature_K": 300}, "method": {"name": "the phonons' Boltzmann equation with three-phonon, four-phonon and isotope scattering but none by spins, and wave-like tunnelling between branches, on forces from r²SCAN+rVV10", "program": "The DFT code, phono3py 4.13 and FourPhonon 1.3, with our own scripts for the force constants", "known_error": "In our test of r²SCAN near 300 K on 44 crystals that are bonded in three dimensions, it lay typically 13% above single crystals' measured values and 50% above polycrystals', and one in ten was off by a factor of 2. None of those was a metal or a magnet, or held hydrogen."}, "notes": ["The crystal is taken as perfectly ordered, and any mixing of its elements on one kind of site, as in a solid solution, would usually lower the conductivity, and greatly if their masses differ widely.", "The conductivity is a mean over directions, for the perfect lattice as it is at 0 K, whether or not that survives to this temperature.", "The force constants were fitted to the forces in 16 randomly displaced supercells, with Born charges found by perturbation theory with PBEsol+U, on the crystal as relaxed in that, with a U of 4 eV on uranium.", "The strongest bonds set the cubic forces' share, which says little of a loosely held atom.", "The carriers' medians are weighted by the heat that each mode carries, and that of the free path needn't be the product of the other two. These medians follow whichever modes still carry the heat, so more scattering can raise them.", "Branches are counted from the lowest at each wavevector.", "The phonons' mesh has 125 wavevectors, and a listed mode's share of the heat is that of all its equivalent wavevectors together. The modes nearest Γ also stand for the longer waves that the mesh misses, so their shares, and those of the lowest frequencies, depend on the mesh.", "Tunnelling between branches is in the conductivity, and is left out of the shares of the heat and of the medians.", "An element's sites are numbered in the order in which the structure lists them.", "The heat capacity and the diffusivity too are the vibrations' alone.", "Wavevectors q are in the reciprocal axes of the conventional cell.", "The vibrations are calculated without spin–orbit coupling, which can shift them with such heavy atoms.", "The remaining notes are on the crystal's structure and ground state.", "A partly filled 5f shell has several states in r²SCAN, and a calculation can end in one that is up to 0.1 eV per atom above the lowest, with another gap and another ranking of the magnetic orders.", "The ground state's moments on uranium are the spins alone, without the orbital moments that spin–orbit coupling brings. The real moments on uranium, and their order, may be quite different, or they may vanish.", "r²SCAN puts the filled 5f levels of uranium too high and the empty ones too low, so the real gap may be much wider than r²SCAN's.", "With spin–orbit coupling a gap in r²SCAN+rVV10 is usually too narrow, so it needn't be nearer the real one than the gap without.", "r²SCAN+rVV10 can choose the wrong magnetic order, or give one to a crystal that really has none."], "caution": "Some of these results are doubtful; see the notes after them.", "values": {"conductivity_W_per_m_K": 1.7, "conductivity_by_axis_W_per_m_K": {"a": 1.4, "b": 1.4, "c": 2.3}, "isotopically_pure_conductivity_W_per_m_K": 1.7, "conductivity_in_100_nm_grains_W_per_m_K": 0.99, "conductivity_by_axis_within_one_100_nm_grain_W_per_m_K": {"a": 0.78, "b": 0.78, "c": 1.4}, "frequency_below_which_heat_is_carried_in_100_nm_grains_cm-1": {"50%": 33, "90%": 85}, "percent_of_heat_by_the_lowest_three_branches_in_100_nm_grains": 60, "lattice_thermal_diffusivity_mm2_per_s": 1.1, "isochoric_heat_capacity_MJ_per_m3_K": 1.48, "heat_carriers": {"median_free_path_nm": 64, "median_speed_km_per_s": 2.0, "median_lifetime_ps": 31, "percent_of_heat_capacity_that_carries_half_the_heat": 0.35}, "frequency_below_which_heat_is_carried_cm-1": {"50%": 30, "90%": 61}, "percent_of_heat_by_frequency_cm-1": {"0 to 20": 29, "20 to 30": 21, "30 to 40": 28, "40 to 50": 9, "50 to 60": 3, "60 to 70": 2, "70 to 80": 2, "80 to 90": 1, "90 to 100": 1, "over 100": 5}, "percent_of_heat_by_branch": {"1": 27, "2": 28, "3": 19, "4": 7, "5": 4, "6": 1, "7 to 144": 13}, "modes_that_carry_the_most_heat": [{"branch": 3, "at": "q = (0, 0, 1/5)", "equivalent_wavevectors": 2, "frequency_cm-1": 33, "speed_km_per_s": 4.6, "lifetime_ps": 52, "percent_of_heat": 8.2}, {"branch": 2, "at": "q = (1/5, 0, 0)", "equivalent_wavevectors": 4, "frequency_cm-1": 13, "speed_km_per_s": 2.1, "lifetime_ps": 120, "percent_of_heat": 7.3}, {"branch": 1, "at": "q = (1/5, 0, 0)", "equivalent_wavevectors": 4, "frequency_cm-1": 13, "speed_km_per_s": 2.0, "lifetime_ps": 140, "percent_of_heat": 7.1}, {"branch": 1, "at": "q = (1/5, 0, 1/5)", "equivalent_wavevectors": 8, "frequency_cm-1": 19, "speed_km_per_s": 2.0, "lifetime_ps": 54, "percent_of_heat": 5.2}, {"branch": 3, "at": "q = (1/5, 0, 0)", "equivalent_wavevectors": 4, "frequency_cm-1": 21, "speed_km_per_s": 3.4, "lifetime_ps": 32, "percent_of_heat": 4.7}, {"branch": 4, "at": "q = (1/5, 0, 1/5)", "equivalent_wavevectors": 8, "frequency_cm-1": 38, "speed_km_per_s": 3.2, "lifetime_ps": 18, "percent_of_heat": 4.6}, {"branch": 2, "at": "q = (1/5, 0, 1/5)", "equivalent_wavevectors": 8, "frequency_cm-1": 21, "speed_km_per_s": 2.2, "lifetime_ps": 31, "percent_of_heat": 3.6}, {"branch": 2, "at": "q = (1/5, 1/5, 1/5)", "equivalent_wavevectors": 8, "frequency_cm-1": 26, "speed_km_per_s": 2.1, "lifetime_ps": 34, "percent_of_heat": 3.1}], "heat_capacity_weighted_anharmonic_linewidth_percent_of_frequency": 2.1, "cubic_forces_at_classical_thermal_displacements_percent_of_harmonic": 17, "four_phonon_percent_of_heat_carrying_phonons_scattering": 6, "tunnelling_percent_of_conductivity": 8}, "structure": {"cell": {"a": 11.01, "c": 9.586}, "sites": [["Sr", "4d", 0, 0.5, 0.25], ["U", "4b", 0, 0, 0.25], ["P", "8h", 0.0359, 0.2376, 0], ["S", "8h", 0.136, 0.0793, 0], ["S", "8h", 0.1369, 0.389, 0], ["S", "16i", 0.0707, 0.7684, 0.1754]], "relaxed_in": "r²SCAN+rVV10", "starting_structure": "a calculated one from the Materials Project"}, "ground_state": {"method": "r²SCAN+rVV10", "program": "dft", "energy_above_hull_meV_per_atom": 0, "magnetic_order": "ferromagnetic", "kind_of_order_is_decided_in_this_method": false}, "notes_on_the_results": {"notes": ["The forces are those of the ferromagnetic state that was calculated, at 0 K. Its spins then have less symmetry than the crystal, so the fit averages the force constants over their domains, and misses the harmonic forces by 0.7%. Heat that the spins carry is left out, and so is their scattering of phonons. That scattering would lower the lattice's part, above all where the spins are disordered. In our test at 300 K, MnF₂, MnO and MnTe, and NiO and Fe₂O₃ with a U, came out at 0.7 to 1.4 times their measured conductivities, but Cr₂O₃ at 3.4 times.", "The conductivity would be 6% higher without four-phonon scattering, and unchanged in the relaxation-time approximation.", "Our own correction for the longest sound waves, which phono3py's mesh samples poorly, gives 21% of the conductivity.", "The grains' walls are taken to scatter every phonon. The conductivity in grains includes 0.14 W/(m K) of tunnelling, which was calculated again with the walls' scattering added to the modes' widths. The values by axis within one grain include tunnelling.", "Tunnelling isn't calculated again for the mean values without four-phonon scattering and with one isotope of each element, but is held at 0.14 W/(m K).", "By the fitted force constants, the lowest optical mode at Γ is 37 cm⁻¹, moving the atoms mostly perpendicular to c, with 45% of its kinetic energy on U, 32% on S (12% on S3 and 11% on S1) and 18% on Sr; and the lowest mode of the waves that double the cell, at X, is 28 cm⁻¹, moving the atoms mostly perpendicular to c, with 41% of its kinetic energy on U, 35% on S (16% on S3) and 16% on Sr. Under 40 cm⁻¹ the fit can be off by tens of cm⁻¹, and can hide a weak instability. A mode can be low because its atoms are heavy, so these shares needn't show which atom is held most loosely.", "The fitted force constants give no imaginary phonon.", "Its stability wasn't tested further by a spectrum from frozen waves.", "The remaining notes are on the crystal's structure and ground state.", "The magnetic order is undecided, since the lowest states are too close to rank with confidence.", "Relaxing the crystal in its magnetic order failed or led to another order, so its structure is not its own minimum.", "A distortion to a lower symmetry shifts atoms by up to 0.02 Å, which is averaged out in the structure that is given.", "The ground state's band edges weren't searched for again with spin–orbit coupling, so its gap with that may be too wide."]}, "run_times": {"this_property": ["Drawing of randomly displaced supercells: 10 s on 4 vCPUs (AMD EPYC).", "r²SCAN+rVV10 single point, 13 runs (spin-polarised): from 10 min (384 atoms, 1 k-point) to 35 min (480 atoms, 2 k-points) on 32 vCPUs, summing to 4.7 h.", "r²SCAN+rVV10 single point, 7 runs (spin-polarised): from 8.6 min (288 atoms, 1 k-point) to 61 min (288 atoms, 4 k-points) on 16 vCPUs (AMD EPYC), summing to 2.3 h.", "PBEsol+U single point (96 atoms, 4 k-points, spin-polarised): 14 min on 32 vCPUs (AMD EPYC).", "PBEsol+U single point, 2 runs (spin-polarised): 2.7 min (96 atoms, 4 k-points) and 3.4 min (48 atoms, 36 k-points) on 16 vCPUs (AMD EPYC).", "PBEsol+U search for the lowest filling of the orbitals (96 atoms, 2 k-points, spin-polarised, light settings): 25 min on 16 vCPUs (AMD EPYC).", "PBEsol+U relaxation, 2 runs (96 atoms, spin-polarised): 28 min (16 k-points, 2 steps) and 33 min (4 k-points, 12 steps) on 16 vCPUs (AMD EPYC).", "PBEsol+U single point with band energies, 3 runs (48 atoms, 36 k-points, spin-polarised): from 4.4 min (bands at 7 k-points) to 11 min (bands at 47 k-points) on 16 vCPUs (AMD EPYC), summing to 21 min.", "PBEsol+U DFPT permittivity and Born charges with their ground state (48 atoms, 3×3×3 k-mesh, 4×4×4 k-mesh for the field's response in a reduced basis, spin-polarised): 17 min on 32 vCPUs (AMD EPYC).", "phono3py and FourPhonon, phonon Boltzmann transport with three-phonon scattering and randomly sampled four-phonon processes, after a fit of force constants to given forces (48 atoms, 125 three-phonon q-points): 8.6 min on 16 vCPUs (AMD EPYC).", "Together these used 236 vCPU-hours."]}}